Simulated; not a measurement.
{"title": "A matched pair for the selective deposition of Ru: RuCp₂, with no inhibitor, on Ru(0001) and on dried SiO₂", "precursor": "RuCp₂ [bis(cyclopentadienyl)ruthenium]", "co-reactant": "H₂ [hydrogen]", "series": ["Selective deposition: each precursor, with no inhibitor, on two surfaces. The first is bare Ru(0001), and the second is dried amorphous SiO₂, with strained, exposed Si and 1.4 free OH per nm²", "Selective deposition: RuCp₂ [bis(cyclopentadienyl)ruthenium], with no inhibitor, on two surfaces. The first is bare Ru(0001), and the second is each member in turn"], "method": "Plane-wave PAW DFT, on periodic slabs. Learned potentials quenched any glass and proposed the poses and paths, and r²SCAN+rVV10 refined the lowest, so it gives the structures, bond lengths and charges. The other functionals' energies are single points on those structures, with hybrids only where the slab has a gap. A lower pose or path may exist, and only a few sorts of first reaction were searched.", "known_errors": "Such calculations failed our test of whether they predict a measured selectivity. A kinetic rule, which we fixed beforehand, turned their energies into a call of growth on one surface, on the other, or with no selectivity. It was right for 22 of 50 published cases (44%), where always saying “no selectivity” is right for 25. Of the 25 selective cases it got 6 and had 3 backwards, and it called 9 of the other 25 selective. Where all the functionals agreed it was right for 19 of 38. On 24 further cases it got 11, as does that same guess. This tests the slabs, the energies and that rule together, and says nothing of any one energy's accuracy. The simpler comparisons of rates that are given here weren't tested themselves, and neither they nor the methods' agreement should be read as a forecast of whether or where a film grows. Each surface is one small, ideal patch, which is taken to stay as it is. A rate is that of the most reactive site that was found, however scarce, so a face with few such sites can seem as reactive as one with many. Steps, grain boundaries, dirt, later reactions, the precursor's decomposition in the gas and the growth of nuclei are left out, so a ratio of first steps' rates isn't a film's selectivity. This method's transition states missed our check against measurements: r²SCAN+rVV10 put 18 of 19, mostly of small molecules on silicon and metals, lower against the gas than experiments do, and was off by 0.38 eV on average (76% of their mean size, or 3.7 decades in a rate at 250 °C), and rev-vdW-DF2 by 0.30 eV (59%). A second check judged r²SCAN+rVV10's mean errors by pass marks that we fixed beforehand. Its measurements are mostly of small molecules, and its desorptions mostly of weakly bound ones, near 200 K. The 55 free-energy barriers to desorption from metals were 22% off, mostly too high, which passes, but is no better than guessing one value for all (rev-vdW-DF2 was 30% off, mostly too low, and misses). Without Au and Ag r²SCAN+rVV10's error is 32%, which would miss. The 31 on bare oxides and graphite were 18% off, which passes (rev-vdW-DF2 was 29% off, and misses). The 20 prefactors of desorption were 1.5 decades off, mostly too high, which only just passes, but is no better than guessing one value for all. The 16 free-energy barriers to a first reaction on metals were 26% off, mostly too low, which misses (rev-vdW-DF2 was 26% off, mostly too low, and misses). The 14 free-energy barriers to a layer's decomposition on metals were 51% off, mostly too high, which misses, and is no better than guessing one value for all (rev-vdW-DF2 was 50% off, and misses). The worst was four times too high, in a perfect layer that left its fragments no free site, and 3 more layers gave no value. The 10 chances that a precursor reacts at a collision were 4.2 decades off, too high in 8, which misses, and is no better than guessing one value for all (rev-vdW-DF2 was 4.0 decades off, too high in 8, and misses). About half of those references are our estimates from the dose that saturates a face, whereas the calculation is for its best site. The 12 chances that H₂ or CH₄ reacts at a collision with a metal were 1.6 decades off, too high in 12, which passes (rev-vdW-DF2 was 1.0 decades off, too high in 10, and passes). The 43 full layers' densities were 27% off, which misses. On metals the outcome was right for 42 of 43 molecules that react on heating, and 18 of 27 that leave whole, which misses. Another 5 of its slowest cases hadn't ended. No rate was checked for a precursor of Mo, Ru or Hf, on a native oxide, or for any precursor on a layer. The dried SiO₂ slab isn't in its lowest form. The values here count from the slab as it was prepared, unless they say otherwise. ", "definitions": "Energies are electronic ones, in eV, with no zero-point term. A binding energy, a top and a reaction energy count from the surface and the molecule apart, and are negative where they lie lower. A reaction's top is its highest saddle, or what stands in for one, and its products may lie higher still. Its barrier is that top above the whole molecule's bound state, as it's given. No barrier was searched between that state and the gas or a path's start, so the desorption barrier is taken as the binding's size. A reaction's values are those of the site where its path was followed, and its product may lie lower at another. A table of the fastest reaction's rates takes each method's own fastest at each temperature. A star marks what is bound to the surface, and ·H a molecule or ligand that has taken up a hydrogen.", "rates": {"about": "Rates are by transition-state theory, from each named method's energies on r²SCAN+rVV10's structures, with a value for each temperature. The spread is the range of the methods' logarithms. rev-vdW-DF2 and optB88-vdW are close kin, so their agreement shows little. Gases are ideal, with their translation, rigid rotation, symmetry number and spin. Calculated vibrations are r²SCAN+rVV10's harmonic ones, of the whole molecule and of the surface's light atoms that it engages. A small imaginary one counts as real, and any under 50 cm⁻¹ is raised to that. Estimated vibrations come from a rule of ours, which turns a gas's rigid motions into soft vibrations and is fitted to calculated ones, so their prefactors are only typical ones. On 919 calculated states, most of them outside that fit, it misses the free energy's thermal part by 12% on average (about 13-fold in a rate at 280 °C), and by far more with bulky ligands, so it's shifted to match a like calculated state where there is one. Every site is taken to cover 0.2 nm², to match the calculated one, to ignore its neighbours and to trap each molecule that strikes it while it's empty. Desorption follows from that by detailed balance. “At once” marks a constant over kT/h, about 10¹³ s⁻¹, where this theory fails and no spread is given. A reaction's rate is how fast an unreacted site is converted for good, if that were its only reaction. A product can fall back until its by-product leaves, or until a further step uses it up, which is assumed to take a second. Only the time that a site spends unreacted is counted, so a rate can exceed that step's. An H atom that splits off an arriving molecule on a metal is assumed not to return. The rate includes the wait for a molecule, so it can't exceed the collisions, and methods that all reach that limit may still differ on the barrier. Tunnelling, other conformers and a weakly bound molecule's free gliding are left out, so the spread isn't the whole error. These are single steps on an ideal face, and not rates of growth.", "celsius": [150, 250, 350], "pressures_Pa": {"precursor": 10, "co-reactant": 100}}, "surfaces": {"Ru(0001)": {"is": "bare Ru(0001)", "work_function_eV": {"r²SCAN+rVV10": 5.15}}, "dried SiO₂": {"is": "dried amorphous SiO₂, with strained, exposed Si and 1.4 free OH per nm²", "note": "This is one patch of 1.5 nm² of one glass, whose sites differ from each other and from other patches'. It has strained small rings, and hollows about 5 Å deep. Its two silanols are a vicinal pair, with no hydrogen bond. One top Si is strongly flattened, and may be unusually reactive.", "slab's_band_edges_from_the_vacuum_eV": {"r²SCAN+rVV10": {"highest_filled": -8.0, "lowest_empty": -2.2}, "HSE06-D3(BJ)": {"highest_filled": -8.93, "lowest_empty": -2.02}}}}, "precursor_on_the_clean_surfaces": {"Ru(0001)": {"cell": "1.01 nm², 64 atoms before the gas, 3×3 k-points and 510 eV", "doubts": ["Some of these results are doubtful; see the notes after them."], "whole_molecule": {"shortest_distances_Å": {"its Ru to the face's Ru": 2.47, "its C to the face's Ru": 2.13}, "its_most_stretched_bond": "Ru–C, by 111%", "bader_charge_of_the_bound_molecule_e": -0.47, "binding_energy_eV": {"r²SCAN+rVV10": -2.71, "rev-vdW-DF2": -2.33, "optB88-vdW": -2.21, "spread": "0.50 eV (18%)"}, "vibrations": "calculated"}, "fastest_reaction_by_r²SCAN+rVV10_at_250_C": {"equation": "RuCp₂ → C₁₀H₉Ru* + H*, by C–H scission", "doubts": ["Some of these results are doubtful; see the notes after them."], "sort": "scission of one of its C–H bonds", "lengths_at_its_top_Å": {"C–H, parting": 1.55}, "bader_charge_of_the_gas's_atoms_at_its_end_e": -0.76, "vibrations": "calculated", "log10_prefactor_per_second_at_250_C": 12.5, "notes_on_the_results": {"doubts": ["By r²SCAN+rVV10 at 250 °C its H could return within a second, so its rate holds only if that H is carried off."]}}, "notes_on_the_results": {"doubts": ["The bound molecule comes within 2.9 Å of its periodic image, so its energy includes that contact.", "The bound molecule has a bond far longer than in the gas (Ru–C, by 111%), so it's only loosely called whole. Its binding, and the barriers that count from it, are those of a molecule that has already opened or partly come apart."]}}}, "co_reactant_on_the_clean_surface": {"Ru(0001)": {"cell": "1.01 nm², 64 atoms before the gas, 3×3 k-points and 510 eV", "doubts": ["Some of these results are doubtful; see the notes after them."], "whole_molecule": {"shortest_distances_Å": {"its H to the face's Ru": 1.7}, "its_most_stretched_bond": "H–H, by 28%", "bader_charge_of_the_bound_molecule_e": -0.07, "binding_energy_eV": {"r²SCAN+rVV10": -0.68, "rev-vdW-DF2": -0.51, "optB88-vdW": -0.43, "spread": "0.25 eV (37%)"}, "vibrations": "calculated", "desorption": {"log10_prefactor_per_second_at_250_C": 14.7, "log10_rate_constant_per_second": {"r²SCAN+rVV10": [7.1, 8.5, 9.5], "rev-vdW-DF2": [9.1, 10.2, 10.9], "optB88-vdW": [10.1, 11.0, 11.6], "spread": [3.0, 2.5, 2.1]}}}, "fastest_reaction_by_r²SCAN+rVV10_at_250_C": {"equation": "H₂ → H* + H*", "doubts": ["Some of these results are doubtful; see the notes after them."], "sort": "scission of its H–H bond", "lengths_at_its_top_Å": {"H–H, parting": 1.17}, "bader_charge_of_the_gas's_atoms_at_its_end_e": -0.56, "barrier_eV": {"r²SCAN+rVV10": 0.02, "rev-vdW-DF2": 0.03, "optB88-vdW": 0.04, "spread": "0.02 eV"}, "top_eV": {"r²SCAN+rVV10": -0.66, "rev-vdW-DF2": -0.48, "optB88-vdW": -0.38, "spread": "0.28 eV (42%)"}, "reaction_energy_eV": {"r²SCAN+rVV10": -1.38, "rev-vdW-DF2": -1.17, "optB88-vdW": -1.04, "spread": "0.34 eV (25%)"}, "vibrations": "calculated", "notes_on_the_results": {"doubts": ["By r²SCAN+rVV10 at 250 °C its H could return within a second, so its rate holds only if that H is carried off."]}}, "log10_rate_of_the_fastest_reaction_per_site_per_second": {"r²SCAN+rVV10": [6.3, 6.2, 6.2], "rev-vdW-DF2": [6.3, 6.2, 6.2], "optB88-vdW": [6.3, 6.2, 6.2], "spread": [0.0, 0.0, 0.0]}, "notes_on_the_results": {"doubts": ["The bound molecule has a bond far longer than in the gas (H–H, by 28%), so it's only loosely called whole."]}}}, "comparison": {"about": "These are calculated steps on ideal slabs, and no forecast of whether or where a film grows, even where the methods agree. A rule that we built on such steps called 22 of 50 published cases of selective deposition rightly (44%), where always saying “no selectivity” gets 25. What follows comes from the same states as the rates above. The precursor's uptake is how often an empty site gains it for at least a second. Where the bound molecule stays that long, every collision is assumed to count, less any that a calculated saddle before that state turns back. Otherwise it's the collisions times the chance of its likeliest reaction that leaves its central atom there. It has a range where a product can fall back or carry that atom off, or where the whole molecule, if it ignored its neighbours, would fill most sites but leaves within a second, as the further step that uses that state up takes a second or no time. Where r²SCAN+rVV10 has a by-product leave within that second, its calculated exit is the further step, and gives no range.", "log10_of_the_precursor's_uptake_on_Ru(0001)_over_that_on_dried SiO₂": {"r²SCAN+rVV10": ["7.5 to 17.0", "6.9 to 16.8", "6.5 to 15.6"], "rev-vdW-DF2": ["9.9 to 19.5", "8.8 to 17.7", "8.1 to 14.7"], "optB88-vdW": ["5.2 to 14.4", "5.0 to 14.6", "4.9 to 12.2"], "spread": [5.1, 3.8, 3.4]}, "at_250_C": "By r²SCAN+rVV10, on Ru(0001) the precursor binds by 2.7 eV and stays, and is assumed to be taken up at every collision, which is an upper limit, as any barrier on its way in is left out. On Ru(0001) its bound state already has a bond far longer than in the gas, and so is partly reacted. On dried SiO₂ the precursor is taken up by reacting (RuCp₂ → Ru(C₅H₅)* + C₅H₅*, opening one of the face's Si–O bonds), at under 10^-10 s⁻¹, or at about 10^-3 s⁻¹ if that product, which can fall back, is used up at once. Its calculated uptake is at least tenfold faster on Ru(0001) by all 3 methods."}}